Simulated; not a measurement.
{"formula": "V3GeC", "space_group": "Cmcm", "property": "optical response and colour of a metal", "method": {"name": "r²SCAN", "program": "dft", "known_error": "In our tests on 21 metals, its reflectance near 633 nm missed the measured one by 4 percentage points in the median, but by 19 to 28 in copper, TiN and AuAl₂, and in an earlier test by 38 in VN."}, "notes": ["The spectrum is that of independent particles, without local fields or spin–orbit coupling. The free electrons' damping isn't calculated, but taken as 0.1 eV. The transitions between bands are smeared by 0.1 eV, and their lifetimes, which would smooth peaks and dips, are left out.", "A reflectance is a flat surface's at normal incidence, and the colour is that of its mirror reflection in daylight. They and ε are means over polarisations. The film is free-standing and has that mean ε, and the sunlight is AM1.5G. The sphere is far smaller than the wavelength, and a value for a range is a mean over photon energy.", "The lowest plasmon is taken as the first energy at which ε₁ rises through zero with an ε₂ under 2, or under 5 if that zero is sharp. The strongest peak of energy loss can lie far higher. Over 8 eV ε₁ often grazes zero, so the plasmon can be many eV wide, and another zero could have counted. Its energy hasn't been tested against measurement."], "structure": {"cell": {"a": 3.058, "b": 9.949, "c": 7.819}, "sites": [["V", "4c", 0, 0.0412, 0.25], ["V", "8f", 0, 0.3702, 0.0484], ["Ge", "4c", 0, 0.7438, 0.25], ["C", "4a", 0, 0, 0]], "relaxed_in": "r²SCAN", "starting_structure": "a calculated one from the Materials Project"}, "values": {"unscreened_plasma_energy_of_free_electrons_eV": 3.1, "least_unscreened_plasma_energy_over_polarisations_eV": 2.41, "polarisation_of_plasmon_and_onset": "along c", "lowest_plasmon_eV": 20.98, "interband_onset_eV": null, "reflectance_percent": {"450 nm": 47, "550 nm": 51, "633 nm": 56, "650 nm": 57}, "permittivity_at_633_nm": {"ε1": -2.1, "ε2": 21}, "interband_ε2": {"0.5 eV": 58, "0.75 eV": 53, "1 eV": 46, "1.25 eV": 38, "1.5 eV": 31, "2 eV": 20, "3 eV": 13, "5 eV": 12}, "plasmonic_quality_−ε1/ε2_at_633_nm": 0.1, "colour_CIELAB": {"L*": 77, "a*": 1, "b*": 5, "C*": 5}, "sunlight_absorbed_by_an_opaque_piece_percent": 42, "daylight_through_a_10_nm_film_percent": 25, "width_of_hyperbolic_range_eV": 0.0, "absorption_of_a_small_sphere_in_water_um2_per_um3": {"400 to 700 nm": 15, "700 to 1350 nm": 4.3}, "mean_interband_ε2_from_800_to_2500_nm": 44}, "ground_state": {"method": "r²SCAN", "program": "dft", "energy_above_hull_meV_per_atom": 0, "magnetic_order": "none"}, "notes_on_the_results": {"notes": ["The free electrons' plasma energy is 3.10 eV (2.4 along a, 2.6 along b and 4.0 along c). The plasmon is given for light polarised along c, where the crystal conducts best. That polarisation's ε₁ first rises through zero at 0.68 eV, but with an ε₂ of 42 that is too damped to count as a plasmon. The lowest zero that is sharp, or has little loss, is the plasmon at 20.98 eV.", "For light polarised along c, the ε₂ of the transitions between bands is already over 1 at 0.3 eV, the lowest energy that is looked at, so no onset is given. A clear window, in which it stays under 1 just above the plasmon, is looked for only where the plasmon lies under 5 eV.", "At 633 nm, depending on the polarisation, it reflects 54% along a, 57% along b and 58% along c, a contrast of 4 points.", "The absorption of a small sphere of it in water has no strong, clear peak between 0.5 and 5 eV, but rises to 39 μm² per μm³ by 5 eV. The sphere's plasmon needs ε₁ near −3.5 and a small ε₂.", "From 5.05 eV to 5.98 eV, ε₁ is negative for one polarisation and positive for another, and that is the widest of several such stretches. But to count as hyperbolic it has to be larger in size than ε₂ in both, and no such range is 0.05 eV wide. Within that stretch it comes nearest at 5.51 eV, where ε is 1.8 + 12i along a, −1.1 + 12i along b and −2.1 + 14i along c."]}, "run_times": {"this_property": ["r²SCAN single point with independent-particle optics (10 atoms, 576 k-points, 69 empty bands): 18 min on 4 vCPUs (AMD EPYC)."]}}